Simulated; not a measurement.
{"formula": "Ra2PCl", "space_group": "R-3m", "property": "relaxed structure and formation energy", "method": {"name": "r²SCAN+rVV10", "program": "dft", "known_error": "On compounds with a large volume per atom in our tests, it missed measured formation enthalpies by 0.06 eV per atom and volumes by 1.7% on average."}, "notes": ["A learned potential took the relaxation's first steps, and DFT finished it. No distortion of lower symmetry was looked for, except any that an order of spins or orbitals brings, so the crystal may be unstable against one.", "The values with spin–orbit coupling rest on a further run, with no atom moved. All the others leave it out.", "The hull is built from a list of measured and predicted phases of these elements, in the same method. Most of those were relaxed by a learned potential and then loosely by DFT, which in a few left the potential's cell as it was.", "The formation energy is relative to bcc Ra, black P (measured enthalpies usually start from red P or else from white P, which lies higher) and Cl₂ molecules.", "Our list of phases has no other structure of this formula, so none was compared.", "Nearly all the compounds of Ra from which the hull is built are copies of like elements' compounds, so a missing competing phase is likelier than usual.", "Radium has no stable isotope, so this crystal is radioactive.", "The gap in r²SCAN+rVV10 is typically 20 to 30% too narrow, by our tests.", "With spin–orbit coupling a gap in r²SCAN+rVV10 is usually too narrow, so it needn't be nearer the real one than the gap without."], "values": {"formation_energy_eV_per_atom": -1.852, "energy_above_hull_meV_per_atom": 0, "cohesive_energy_eV_per_atom": 3.9, "band_gap_eV": 1.39, "gap_is_direct": true, "least_direct_gap_eV": 1.39, "density_g_per_cm3": 5.65, "volume_Å3_per_atom": 38.08, "magnetic_order": "none", "formation_energy_with_spin_orbit_eV_per_atom": -1.851, "band_gap_with_spin_orbit_eV": 1.26, "least_direct_gap_with_spin_orbit_eV": 1.26, "dimensions_of_bonding": 3, "is_polar": false, "nearest_neighbours_Å": {"Ra–P": 3.27, "Ra–Cl": 3.47}, "neighbours": {"Ra": "3 P at 3.27 Å and 3 Cl at 3.47 Å [RaP₃Cl₃ octahedron, angles 87 to 94°]", "P": "6 Ra at 3.27 Å", "Cl": "6 Ra at 3.47 Å"}, "lowest_mixture_of_other_formulas": [{"formula": "Ra8P5Cl", "space_group": "I-4", "share_of_atoms": 0.7, "formation_energy_eV_per_atom": -1.329, "structure_is_by_analogy": true}, {"formula": "RaCl2", "space_group": "Pnma", "share_of_atoms": 0.3, "formation_energy_eV_per_atom": -2.971, "structure_is_by_analogy": true}], "energy_above_that_mixture_meV_per_atom": -31}, "structure": {"cell": {"a": 4.79, "c": 22.999}, "sites": [["Ra", "6c", 0, 0, 0.2578], ["P", "3a", 0, 0, 0], ["Cl", "3b", 0, 0, 0.5]], "relaxed_in": "r²SCAN+rVV10", "before_relaxation": {"source": "a guess, made by putting other elements into another crystal's structure, with its cell estimated from like compounds, by learned potentials and a fit to DFT's volumes", "space_group": "R-3m", "cell": {"a": 4.806, "c": 23.379}, "sites": [["Ra", "6c", 0, 0, 0.2569], ["P", "3a", 0, 0, 0], ["Cl", "3b", 0, 0, 0.5]]}}, "notes_on_the_results": {"notes": ["Through its 3 P and 3 Cl, Ra shares edges with 12 Ra, and corners with 6 Ra (Ra–P/Cl–Ra 180°).", "The relaxed crystal is itself among the listed phases, one built by analogy with a form of Ba₂PCl.", "No moments survive from a start with parallel spins.", "The band gap is direct, at the zone-boundary point k = (0, 0.5, 1). Here k is in the reciprocal axes of the conventional cell."]}, "run_times": {"relaxation_and_ground_state": ["The learned potential PET-MAD, first guess at the structure, which DFT may not use (4 atoms): 15 s on 4 vCPUs (AMD EPYC).", "r²SCAN+rVV10 single point, 2 runs (4 atoms): 19 s (49 k-points) and 46 s (64 k-points, spin-polarised) on 4 vCPUs (Intel Xeon).", "r²SCAN+rVV10 relaxation, 2 runs (4 atoms): 67 s (256 k-points, 4 steps) and 1.9 min (64 k-points, 9 steps) on 4 vCPUs (Intel Xeon).", "r²SCAN+rVV10 single point with band energies, 2 runs (4 atoms, 64 k-points): 20 s (bands at 6 k-points) and 22 s (bands at 48 k-points) on 4 vCPUs (Intel Xeon).", "r²SCAN+rVV10+SOC single point with band energies (4 atoms, 49 k-points, bands at 8 k-points): 58 s on 4 vCPUs (Intel Xeon).", "r²SCAN+rVV10+SOC single point with band energies (4 atoms, 49 k-points, with a search for the band edges over many further k-points): 45 s on 16 vCPUs (Intel Xeon).", "Together these used 36 vCPU-minutes."]}}